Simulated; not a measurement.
{"material": "amorphous Si₅₂H₄₈ at 2.115 g/cm³", "nominal_atomic_percent": {"H": 48.0, "Si": 52.0}, "how_its_cells_were_made": "Learned potentials (NEPs) cooled 6 melts of about 150 atoms (starting temperature 1600 to 2000 K) at 4.3 to 67 K/ps, at the stated density. Of several coolings of each, the amorphous one of lowest energy was annealed by the learned potential PET-MAD. The amorphous ones were 6 from NEP89. VASP, in r²SCAN+rVV10 without spin, then relaxed each glass's atoms at 0 K. Springs hindered gas molecules from forming while it was hot. The density is an input. So fast a quench leaves far more dangling bonds than a real film has, and the composition may really crystallise or unmix.", "cell": "Number 5 of 6. One cell's values scatter about the glass's.", "atoms_in_the_cell": {"H": 72, "Si": 78}, "structure": {"method": "A learned potential's quench, last relaxed in r²SCAN+rVV10 by our DFT code.", "cubic_cell_side_angstrom": 12.112, "positions_angstrom": {"H": [[10.5, 9.01, 7.73], [3.67, 1.24, 0.88], [11.76, 0.82, 2.34], [10.66, 6.88, 3.54], [8.81, 1.08, 5.12], [10.39, 8.67, 9.85], [6.1, 10.83, 9.66], [10.46, 6.34, 5.78], [9.75, 5.94, 10.29], [2.24, 1.68, 11.43], [4.74, 5.42, 9.18], [5.45, 4.31, 10.65], [10.15, 6.82, 8.37], [0.27, 8.52, 3.15], [9.74, 0.99, 1.04], [7.2, 5.23, 10.36], [5.04, 5.85, 12.07], [7.86, 8.79, 0.6], [9.45, 2.58, 9.58], [9.68, 7.93, 1.94], [2.34, 3.04, 9.48], [6.23, 8.37, 6.46], [10.25, 3.89, 7.71], [7.53, 3.24, 11.18], [11.49, 5.35, 7.64], [1.24, 7.8, 4.91], [1.15, 4.05, 8.4], [2.35, 11.89, 4.44], [10.14, 8.05, 5.02], [10.35, 4.47, 4.78], [5.31, 5.04, 2.05], [8.66, 10.07, 2.38], [7.02, 5.1, 4.11], [6.32, 7.34, 9.25], [6.89, 6.44, 3.49], [5.47, 6.74, 7.22], [8.57, 4.69, 6.16], [10.27, 4.16, 10.87], [1.82, 12.02, 2.06], [0.89, 1.4, 10.08], [11.72, 2.87, 8.74], [0.03, 5.84, 9.57], [1.49, 1.84, 8.31], [0.61, 5.77, 5.69], [8.49, 3.36, 3.73], [1.66, 2.46, 6.14], [3.76, 2.81, 7.54], [7.53, 1.7, 2.89], [10.14, 2.74, 2.53], [0.48, 10.3, 0.38], [5.15, 9.49, 1.26], [8.5, 5.77, 2.28], [3.87, 1.09, 3.14], [7.48, 9.01, 10.64], [1.2, 1.47, 4.16], [5.97, 3.21, 9.56], [0.68, 5.74, 3.47], [10.38, 11.47, 2.51], [11.53, 10.92, 9.09], [6.58, 4.89, 8.05], [8.77, 6.61, 4.72], [1.41, 11.76, 8.73], [10.67, 0.71, 3.67], [1.49, 9.81, 1.47], [8.86, 1.42, 11.06], [11.0, 9.46, 1.5], [11.69, 3.49, 6.54], [0.11, 10.95, 2.99], [6.71, 6.15, 5.87], [10.8, 4.67, 2.63], [4.94, 6.04, 4.24], [6.75, 10.59, 0.3]], "Si": [[3.56, 0.17, 7.06], [3.97, 9.19, 5.33], [11.9, 8.52, 7.49], [0.57, 8.12, 11.62], [1.01, 2.94, 3.97], [1.69, 2.9, 1.76], [8.27, 9.33, 8.13], [4.26, 0.69, 9.22], [6.51, 12.08, 0.34], [8.18, 6.11, 5.98], [7.62, 2.02, 7.28], [6.79, 7.91, 3.43], [6.43, 9.21, 5.21], [10.31, 9.51, 4.83], [2.64, 5.3, 11.03], [4.18, 8.86, 10.79], [2.32, 9.42, 2.64], [11.59, 0.12, 6.56], [7.03, 3.66, 3.74], [2.74, 7.46, 12.01], [7.64, 0.71, 10.58], [1.49, 1.25, 6.96], [8.45, 10.2, 5.99], [7.21, 11.94, 6.82], [7.61, 3.36, 0.55], [3.18, 2.32, 10.46], [3.07, 3.74, 4.6], [3.57, 11.1, 10.67], [5.87, 11.11, 3.86], [4.41, 3.91, 11.63], [11.7, 6.35, 6.59], [10.28, 1.23, 5.0], [10.42, 8.67, 11.34], [6.19, 6.76, 0.25], [5.14, 8.0, 1.89], [5.61, 3.58, 1.77], [11.51, 5.96, 2.74], [0.93, 8.8, 9.45], [6.27, 1.83, 9.13], [2.99, 7.26, 2.19], [0.81, 0.8, 1.43], [4.02, 10.05, 7.42], [4.58, 5.68, 7.73], [6.31, 8.08, 10.53], [6.2, 10.34, 8.26], [8.83, 11.12, 9.58], [2.56, 7.38, 5.46], [5.34, 0.52, 5.54], [4.23, 12.03, 0.51], [6.18, 2.68, 5.63], [2.54, 6.66, 7.63], [9.78, 6.45, 11.68], [0.04, 11.58, 11.8], [4.3, 10.54, 2.27], [11.86, 6.2, 0.5], [7.71, 5.18, 8.98], [3.81, 2.53, 2.75], [0.93, 4.28, 0.12], [3.08, 8.51, 8.82], [11.13, 3.15, 11.53], [1.34, 11.0, 10.01], [7.27, 0.29, 2.51], [4.36, 3.73, 6.53], [8.09, 5.61, 0.86], [3.48, 5.89, 3.98], [9.06, 3.39, 8.42], [8.38, 8.62, 1.97], [8.72, 7.04, 8.06], [11.47, 9.69, 2.88], [1.35, 5.35, 9.08], [9.92, 10.88, 11.64], [9.69, 2.52, 1.14], [0.18, 10.14, 5.91], [11.63, 1.8, 9.75], [2.14, 10.43, 4.68], [10.68, 12.09, 8.68], [9.19, 11.55, 1.64], [11.19, 3.33, 5.16]]}}, "density": {"method": "It's an input.", "g_per_cm3": 2.12}, "pressure": {"method": "The static pressure at that density, in r²SCAN+rVV10 by our DFT code.", "known_error": "It was within 1.5 GPa of VASP's in 19 films. It depends on the quench, and isn't a prediction of a deposited film's stress.", "gpa": 8.6}, "thermal_conductivity": {"method": "Calculated by the harmonic theory of Allen and Feldman, in r²SCAN+rVV10 without spin, by our plane-wave PAW DFT code. That relaxed the cell's atoms again at its volume, to 0.003 eV/Å, and found its force constants by perturbation theory, at 500 eV and the k-point (¼, ¼, ¼). They were interpolated to 4×4×4 wavevectors, with the long-ranged forces of the Born charges. A mode's diffusivity sums its couplings to the others by the heat flux, and we gave that sum's delta function a Gaussian's standard deviation of 1.1 meV, which is four spacings of the lower half of the modes. The modes have Bose–Einstein statistics, and the structure is frozen at every temperature. Anharmonicity, the long free paths of sound waves, any electrons' heat and a film's interfaces are left out.", "known_error": "It failed its check, and can read far too low. For 17 films of silicon nitride, silicon and carbon at room temperature, it gave a median 0.7 of the measured value, and 0.4 to 1.0 for eight in ten. It told them apart no better than one constant does. Hydrogenated silicon came out at a third of the measured value, and a bulk diamond-like carbon at under a tenth. Three carbon films read 0.8 to 1.5 at room temperature, and 0.4 to 0.9 at 100 K.", "at_300_k_w_per_m_k": 0.6, "along_x_y_and_z_at_300_k_w_per_m_k": [0.567, 0.61, 0.622], "by_temperature_w_per_m_k": {"100 K": 0.358, "150 K": 0.454, "200 K": 0.52, "250 K": 0.566, "300 K": 0.6, "400 K": 0.641, "500 K": 0.665, "600 K": 0.679}}, "dielectric_response": {"method": "Perturbation theory in r²SCAN+rVV10 by our DFT code, on a shifted 2×2×2 mesh, with the ions' part from the harmonic modes at Γ. One soft mode can dominate that part in a cell.", "known_error": "These weren't checked against measurements, and defect levels in a quenched cell's gap can inflate them. In 16 cells the electronic constant was a median 7% above that of a method in VASP, and the static one 11%.", "electronic_dielectric_constant": 10.9, "static_dielectric_constant": 13.5, "mean_born_charges_e": {"H": -0.61, "Si": 0.57}}, "run_times": ["r²SCAN+rVV10 relaxation, perturbation theory with a field and Allen–Feldman sums in our DFT code (150 atoms): 1,866 s on 16 vCPUs (AMD EPYC)."]}